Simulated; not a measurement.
{"material": "amorphous Zr₄₂Al₂₃Hf₁₈Si₁₇ oxide", "nominal_atomic_percent": {"Al": 7.97, "Hf": 6.24, "O": 65.34, "Si": 5.89, "Zr": 14.56}, "how_its_cells_were_made": "The learned potential PET-MAD-S 1.6 cooled 6 melts of about 100 atoms (starting temperature 3300 to 3900 K) at 74 to 87 K/ps, with its pressure corrected to DFT's, to 45% of their starting temperature, and then to 300 K in a few ps. VASP, in r²SCAN+rVV10 without spin, then relaxed each glass's atoms and volume at 0 K. Springs kept the hot anions from pairing. So fast a quench leaves more disorder than a real glass has, and the composition may really crystallise or unmix.", "cell": "Number 4 of 6. One cell's values scatter about the glass's.", "atoms_in_the_cell": {"Al": 8, "Hf": 7, "O": 66, "Si": 6, "Zr": 14}, "structure": {"method": "A learned potential's quench, last relaxed in r²SCAN+rVV10 by our DFT code.", "cubic_cell_side_angstrom": 10.558, "positions_angstrom": {"Al": [[0.75, 6.28, 7.68], [9.06, 4.25, 5.9], [3.32, 5.51, 7.67], [5.28, 4.27, 9.24], [8.2, 4.2, 8.93], [10.16, 2.13, 9.7], [8.4, 6.92, 7.14], [3.0, 8.0, 3.88]], "Hf": [[3.41, 5.67, 0.71], [8.54, 3.18, 1.65], [4.28, 10.47, 2.94], [4.99, 9.68, 9.76], [8.87, 7.76, 2.3], [7.37, 1.53, 4.54], [10.42, 0.77, 3.38]], "O": [[2.66, 9.15, 2.52], [5.11, 6.68, 0.96], [1.99, 8.43, 5.25], [10.52, 2.94, 2.32], [1.36, 2.45, 10.12], [4.01, 4.33, 2.3], [5.31, 0.67, 8.5], [7.61, 4.87, 5.1], [5.4, 5.26, 4.08], [3.26, 2.03, 7.02], [9.15, 3.81, 10.42], [9.05, 2.53, 8.35], [8.71, 5.06, 7.48], [6.58, 6.57, 6.95], [10.15, 6.92, 6.57], [1.93, 7.61, 7.79], [10.37, 6.63, 1.38], [8.99, 9.38, 1.01], [6.81, 2.08, 0.63], [7.51, 9.28, 3.07], [6.93, 3.28, 3.29], [10.14, 6.9, 3.86], [8.74, 2.51, 5.74], [8.84, 4.8, 2.86], [3.6, 1.65, 1.99], [6.74, 4.82, 1.66], [2.95, 10.05, 7.35], [0.84, 2.3, 7.34], [5.92, 2.39, 5.79], [4.49, 3.55, 0.07], [2.07, 3.87, 3.65], [7.31, 6.79, 3.43], [0.88, 1.56, 4.86], [6.69, 5.36, 9.71], [0.43, 9.64, 6.73], [10.44, 9.31, 3.21], [5.29, 9.88, 1.17], [8.22, 8.17, 5.77], [7.04, 10.03, 9.97], [1.78, 4.94, 7.12], [0.24, 0.47, 8.91], [6.67, 3.27, 8.6], [3.68, 5.59, 9.37], [0.06, 4.37, 5.1], [8.92, 1.14, 10.54], [4.67, 8.57, 3.86], [3.69, 0.54, 4.7], [7.75, 7.15, 0.77], [8.55, 1.33, 2.73], [0.35, 8.52, 10.16], [2.82, 6.29, 3.53], [2.98, 10.33, 10.1], [5.98, 1.05, 2.91], [2.19, 7.3, 0.54], [1.62, 4.76, 1.28], [9.19, 0.12, 5.01], [4.6, 4.26, 7.63], [1.08, 0.72, 1.7], [6.41, 10.52, 5.19], [8.59, 7.88, 8.6], [3.71, 4.15, 5.29], [4.14, 6.62, 6.62], [8.35, 0.12, 7.83], [5.1, 7.95, 8.86], [0.41, 5.96, 9.35], [5.36, 8.91, 6.47]], "Si": [[0.65, 6.93, 0.03], [3.6, 4.86, 3.8], [6.57, 6.12, 0.61], [7.14, 5.1, 3.45], [5.29, 7.53, 7.31], [1.92, 8.9, 6.83]], "Zr": [[4.73, 0.55, 6.35], [9.87, 1.04, 6.79], [0.33, 5.14, 3.12], [10.11, 8.53, 5.14], [1.89, 2.77, 1.54], [5.35, 2.83, 1.82], [9.14, 9.47, 9.46], [2.19, 1.23, 8.5], [6.55, 8.46, 4.66], [5.69, 4.43, 5.99], [7.3, 1.4, 9.04], [1.66, 9.56, 0.84], [7.35, 0.01, 1.43], [1.83, 3.2, 5.73]]}}, "density": {"method": "The volume that VASP's r²SCAN+rVV10 gave after the learned potential's quench.", "known_error": "It was 4% from the measured density (root mean square) in 45 oxide glasses and dense films.", "g_per_cm3": 5.6}, "thermal_conductivity": {"method": "Calculated by the harmonic theory of Allen and Feldman, in r²SCAN+rVV10 without spin, by our plane-wave PAW DFT code. That relaxed the cell's atoms again at its volume, to 0.003 eV/Å, and found its force constants by perturbation theory, at 500 eV and Γ. They were interpolated to 4×4×4 wavevectors, with the long-ranged forces of the Born charges. A mode's diffusivity sums its couplings to the others by the heat flux, and we gave that sum's delta function a Gaussian's standard deviation of 1.3 meV, which is four spacings of the lower half of the modes. The modes have Bose–Einstein statistics, and the structure is frozen at every temperature. Anharmonicity, the long free paths of sound waves, any electrons' heat and a film's interfaces are left out.", "known_error": "It usually reads low, and it failed its check on films. For about 55 bulk oxide glasses at room temperature, it gave a median 0.8 of the measured value, and 0.65 to 1.1 for eight in ten. About a quarter of those were measured as diffusivities, which we multiplied by our own heat capacities. For 19 oxide and nitride films the median was 0.8 too, but that range was 0.5 to 1.6, and it predicted the changes between one laboratory's films no better than assuming none. In–Zn and In–Ga–Zn oxides read 0.45 to 0.75, and no oxide of Hf or Zr could be checked. Other temperatures are nearly unchecked, and the cold values can be much lower still, as Si₃N₄'s was at 100 K.", "at_300_k_w_per_m_k": 0.977, "along_x_y_and_z_at_300_k_w_per_m_k": [1.04, 0.92, 0.968], "by_temperature_w_per_m_k": {"100 K": 0.433, "150 K": 0.633, "200 K": 0.785, "250 K": 0.896, "300 K": 0.977, "400 K": 1.08, "500 K": 1.14, "600 K": 1.17}}, "dielectric_response": {"method": "Perturbation theory in r²SCAN+rVV10 by our DFT code, on a shifted 2×2×2 mesh, with the ions' part from the harmonic modes at Γ. One soft mode can dominate that part in a cell.", "known_error": "These weren't themselves checked against measurements. In 356 oxide cells both constants were a median 2% above those of a method in VASP, whose static constant erred by about 25% against measured oxides. That one was 1.6 to 1.8 times too high for five of nine films with much La or Zr, and only 0.4 to 0.6 of the four highest measured constants, those of Nb₂O₅, SrTa₂O₆, LaLuO₃ and a bismuth borate.", "electronic_dielectric_constant": 3.96, "static_dielectric_constant": 17.8, "mean_born_charges_e": {"Al": 3.05, "Hf": 4.78, "O": -2.26, "Si": 3.6, "Zr": 4.96}}, "run_times": ["r²SCAN+rVV10 relaxation, perturbation theory with a field and Allen–Feldman sums in our DFT code (101 atoms): 556 s on 16 vCPUs (AMD EPYC)."]}